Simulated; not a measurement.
{"formula": "Mg2Ti3O8", "space_group": "P6_3mc", "property": "effective masses", "method": {"name": "r²SCAN without spin–orbit coupling or phonons, as the bare bands' conductivity masses, averaged over each edge's carriers at 300 K", "program": "The DFT code and BoltzTraP2 26.3.1", "known_error": "We have no test on bands as narrow as its holes', whose masses depend strongly on the functional, and whose real carriers often hop as small polarons, while in our tests the electrons' masses of 12 semiconductors were 8% off HSE06's."}, "notes": ["A carrier's mass is the harmonic mean over directions.", "The distance to the next band is the least at one k-point, among the states within 0.1 eV of the edge.", "Values are capped at 50 mₑ. A heavier mass is only rough, and the interpolation's noise can make it far too light.", "Coordinates of k are in the reciprocal axes of the conventional cell.", "The remaining notes are on the crystal's structure and ground state.", "In a wide-gap oxide of Ti, V, Nb, Ta, Mo or W, the gap in r²SCAN is typically 0 to 15% below the measured edge of absorption, by our tests."], "caution": "The crystal's structure or ground state is in some doubt; see the notes after the results.", "values": {"electron_mass_mₑ": 2.9, "electron_masses_by_direction_mₑ": {"in the ab plane": 1.9, "along c": "over 50"}, "electron_density_of_states_mass_mₑ": 7.9, "effective_density_of_conduction_states_at_300_K_per_cm3": 5.6e+20, "conduction_bottom_at": "Γ", "distance_to_the_next_conduction_band_eV": 0.0, "hole_mass_mₑ": 6.1, "hole_masses_by_direction_mₑ": {"in the ab plane": 5.8, "along c": 6.8}, "hole_density_of_states_mass_mₑ": 18, "effective_density_of_valence_states_at_300_K_per_cm3": 1.9e+21, "valence_top_at": "near k = (0.21, 0.17, 0)", "distance_to_the_next_valence_band_eV": 0.0}, "structure": {"cell": {"a": 5.915, "c": 9.341}, "sites": [["Mg", "2b", "1/3", "2/3", 0], ["Mg", "2b", "1/3", "2/3", 0.3931], ["Ti", "6c", 0.1628, 0.8372, 0.6726], ["O", "2a", 0, 0, 0.0649], ["O", "2b", "1/3", "2/3", 0.7856], ["O", "6c", 0.1634, 0.8366, 0.2713], ["O", "6c", 0.4811, 0.5189, 0.5503]], "relaxed_in": "r²SCAN", "starting_structure": "a calculated one from the Materials Project"}, "ground_state": {"method": "r²SCAN", "program": "dft", "energy_above_hull_meV_per_atom": 48, "magnetic_order": "none"}, "notes_on_the_results": {"notes": ["Electrons, whose edge lies at Γ: 1.92 mₑ in the ab plane and 210 along c, with a harmonic mean of 2.87. Their density-of-states mass, with all bands and valleys, is 7.92 mₑ. Two bands meet at the edge.", "The remaining notes are on the crystal's structure and ground state.", "Learned potentials relaxed some other structures of this formula and put them higher, and DFT didn't calculate them, so one may still be lower."]}, "run_times": {"this_property": ["r²SCAN single point with band energies, 2 runs (26 atoms, 48 k-points): 7 s (bands at 1 k-point) and 14 s (bands at 24 k-points) on 4 vCPUs (AMD EPYC).", "r²SCAN single point with band energies, 4 runs (26 atoms, 48 k-points): from 21 s (bands at 66 k-points) to 49 s (bands at 320 k-points) on 16 vCPUs (AMD EPYC), summing to 2.2 min.", "BoltzTraP2, band interpolation and Boltzmann transport (26 atoms, 10 bands, 207 irreducible k-points): 8 s on 4 vCPUs (AMD EPYC).", "Together these used 37 vCPU-minutes."]}}